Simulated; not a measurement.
{"formula": "CaNb2O4", "space_group": "Pbcm", "property": "lattice thermal conductivity", "of": {"temperature_K": 600}, "method": {"name": "the phonons' Boltzmann equation with three-phonon, four-phonon and isotope scattering, and wave-like tunnelling between branches, on forces from r²SCAN", "program": "The DFT code, phono3py 4.13 and FourPhonon 1.3, with our own scripts for the force constants", "known_error": "In our test of r²SCAN near 300 K on 44 crystals that are bonded in three dimensions, it lay typically 13% above single crystals' measured values and 50% above polycrystals', and one in ten was off by a factor of 2."}, "notes": ["The crystal is taken as perfectly ordered, and any mixing of its elements on one kind of site, as in a solid solution, would usually lower the conductivity, and greatly if their masses differ widely.", "The conductivity is a mean over directions, for the perfect lattice as it is at 0 K, whether or not that survives to this temperature.", "The force constants were fitted to the forces in 50 randomly displaced supercells, with Born charges found by perturbation theory with r²SCAN.", "The strongest bonds set the cubic forces' share, which says little of a loosely held atom.", "The carriers' medians are weighted by the heat that each mode carries, and that of the free path needn't be the product of the other two. These medians follow whichever modes still carry the heat, so more scattering can raise them.", "The carriers' speed along a direction is only its part that way, and the figures that name no direction are of the mean.", "Branches are counted from the lowest at each wavevector.", "The phonons' mesh has 189 wavevectors, and a listed mode's share of the heat is that of all its equivalent wavevectors together. The modes nearest Γ also stand for the longer waves that the mesh misses, so their shares, and those of the lowest frequencies, depend on the mesh.", "Tunnelling between branches is in the conductivity, and is left out of the shares of the heat and of the medians. Tunnelling isn't calculated again for any figure in grains, with one isotope or without four-phonon scattering.", "The grains' walls are taken to scatter every phonon.", "Wavevectors q are in the reciprocal axes of the conventional cell.", "The remaining notes are on the crystal's structure and ground state.", "The gap in r²SCAN is typically 20 to 30% too narrow, by our tests."], "structure": {"cell": {"a": 5.058, "b": 11.898, "c": 5.844}, "sites": [["Ca", "4d", 0.1915, 0.0037, 0.25], ["Nb", "4c", 0.3439, 0.25, 0], ["Nb", "4d", 0.1597, 0.7464, 0.25], ["O", "4d", 0.4861, 0.8565, 0.25], ["O", "4d", 0.4941, 0.6402, 0.25], ["O", "8e", 0.0074, 0.1379, 0.5043]], "relaxed_in": "r²SCAN", "starting_structure": "a measured one from the Crystallography Open Database"}, "values": {"conductivity_W_per_m_K": 12, "conductivity_by_axis_W_per_m_K": {"a": 16, "b": 5.1, "c": 15}, "isotopically_pure_conductivity_W_per_m_K": 12, "conductivity_in_100_nm_grains_W_per_m_K": 8.5, "lattice_thermal_diffusivity_mm2_per_s": 3.9, "isochoric_heat_capacity_MJ_per_m3_K": 3.05, "heat_carriers": {"median_free_path_nm": 26, "median_speed_km_per_s": 4.4, "median_lifetime_ps": 5.7, "percent_of_heat_capacity_that_carries_half_the_heat": 1.5}, "heat_carriers_along_the_best_direction": {"median_speed_km_per_s": 3.7, "median_lifetime_ps": 5.1, "percent_of_heat_capacity_that_carries_half_the_heat": 1.0}, "heat_carriers_along_the_worst_direction": {"median_speed_km_per_s": 3.1, "median_lifetime_ps": 8.7, "percent_of_heat_capacity_that_carries_half_the_heat": 0.27}, "frequency_below_which_heat_is_carried_cm-1": {"50%": 109, "90%": 272}, "percent_of_heat_by_frequency_cm-1": {"0 to 50": 8, "50 to 100": 39, "100 to 150": 19, "150 to 200": 11, "200 to 250": 9, "250 to 300": 7, "300 to 350": 4, "over 350": 3}, "percent_of_heat_by_branch": {"1": 12, "2": 15, "3": 13, "4": 12, "5": 12, "6": 4, "7 to 84": 32}, "modes_that_carry_the_most_heat": [{"branch": 3, "at": "q = (0, 0, 1/7)", "equivalent_wavevectors": 2, "frequency_cm-1": 67, "speed_km_per_s": 8.0, "lifetime_ps": 28, "percent_of_heat": 3.5}, {"branch": 4, "at": "q = (1/9, 0, 1/7)", "equivalent_wavevectors": 4, "frequency_cm-1": 90, "speed_km_per_s": 7.8, "lifetime_ps": 16, "percent_of_heat": 3.3}, {"branch": 3, "at": "q = (1/9, 0, 0)", "equivalent_wavevectors": 2, "frequency_cm-1": 61, "speed_km_per_s": 8.2, "lifetime_ps": 29, "percent_of_heat": 3.3}, {"branch": 4, "at": "q = (1/9, 1/3, 1/7)", "equivalent_wavevectors": 8, "frequency_cm-1": 97, "speed_km_per_s": 6.8, "lifetime_ps": 8.2, "percent_of_heat": 2.5}, {"branch": 2, "at": "q = (0, 0, 1/7)", "equivalent_wavevectors": 2, "frequency_cm-1": 40, "speed_km_per_s": 4.8, "lifetime_ps": 40, "percent_of_heat": 1.9}, {"branch": 3, "at": "q = (1/9, 1/3, 0)", "equivalent_wavevectors": 4, "frequency_cm-1": 58, "speed_km_per_s": 4.9, "lifetime_ps": 20, "percent_of_heat": 1.9}, {"branch": 2, "at": "q = (1/9, 1/3, 1/7)", "equivalent_wavevectors": 8, "frequency_cm-1": 67, "speed_km_per_s": 4.8, "lifetime_ps": 12, "percent_of_heat": 1.8}, {"branch": 2, "at": "q = (1/9, 0, 0)", "equivalent_wavevectors": 2, "frequency_cm-1": 36, "speed_km_per_s": 4.8, "lifetime_ps": 42, "percent_of_heat": 1.7}], "heat_capacity_weighted_anharmonic_linewidth_percent_of_frequency": 1.3, "cubic_forces_at_classical_thermal_displacements_percent_of_harmonic": 15, "four_phonon_percent_of_heat_carrying_phonons_scattering": 6, "tunnelling_percent_of_conductivity": 4}, "ground_state": {"method": "r²SCAN", "program": "dft", "energy_above_hull_meV_per_atom": 0, "magnetic_order": "none"}, "notes_on_the_results": {"notes": ["The conductivity would be 7% higher without four-phonon scattering, and 1% lower in the relaxation-time approximation.", "Our own correction for the longest sound waves, which phono3py's mesh samples poorly, gives 11% of the conductivity.", "A separate calculation of its harmonic spectrum, by frozen waves, found no imaginary mode at its own wavevectors."]}, "run_times": {"this_property": ["Drawing of randomly displaced supercells: 3 s on 4 vCPUs (Intel Xeon).", "r²SCAN single point, 54 runs: from 15 s (84 atoms, 8 k-points) to 1.7 min (140 atoms, 16 k-points) on 16 vCPUs, summing to 34 min.", "r²SCAN DFPT permittivity and Born charges with their ground state (28 atoms, 48 k-points, further k-points of its own for the field's response): 52 s on 16 vCPUs (AMD EPYC).", "phono3py and FourPhonon, phonon Boltzmann transport with three-phonon scattering and randomly sampled four-phonon processes, after a fit of force constants to given forces (28 atoms, 189 three-phonon q-points): 5.6 min on 16 vCPUs (Intel Xeon).", "Together these used 11 vCPU-hours."]}}